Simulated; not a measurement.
{"formula": "YbAgO2", "space_group": "R-3m", "property": "surface energy and band edges", "of": {"face": "(0 0 0 1)", "termination": "half a plane of Ag, with O at 2.06 Å beneath it as cut"}, "method": {"name": "r²SCAN on a slab, with HSE06 for the band edges that are marked so", "program": "dft", "known_error": "Magnets with a gap are untested, and on ten faces of other crystals ionisation energies were on average 0.8 eV too low in r²SCAN and 0.4 eV off in HSE06, and up to 1.7 and 1.1 too low."}, "notes": ["The slab was started in the crystal's magnetic order, and no other was tried at the face.", "Its f electrons can settle in other orbitals than the crystal's, which isn't checked directly. In our tests that moved a metal's surface energy by about 0.1 J/m², and made an oxide's far too high.", "The moments are sizes, for each element's outermost atoms, however deep those lie. Each is within a sphere whose radius is about 0.4 of its atom's shortest bond, so a change in that bond at the face changes the value by that alone.", "The cut leaves half of one plane on each side, and a face that ends in a whole plane can have very different values.", "The cut breaks 9.8 Ag–O (2.06 Å) bonds per nm², for the two new faces together.", "The slab's atoms weren't shaken in DFT, so any distortion that orders the orbitals at the face may have been missed. In our tests with a U on six faces whose ions have a choice of orbitals, shaking lowered two surface energies, by 12 and 23%.", "The slab is bare and stoichiometric. A learned potential (PET-OMat) chose its cut and starting positions, from which r²SCAN relaxed it, with its middle held. A reconstruction may have been missed.", "The remaining notes are on the crystal's structure and ground state.", "r²SCAN binds trivalent Yb too weakly, by about 0.6 eV for each Yb atom beyond its usual error, and divalent YbCl₂ by 0.4, in our tests against measurement. It also puts Yb's filled 4f levels too high, which narrows the gap of a compound of divalent Yb or closes it.", "Beside the open 4f shell of trivalent Ce, Eu or Yb, the gap in r²SCAN usually opens at the 4f levels, and was 4 to 8 times too narrow in our tests on five oxides.", "With spin–orbit coupling a gap in r²SCAN is usually too narrow, so it needn't be nearer the real one than the gap without.", "r²SCAN can choose the wrong magnetic order, or give one to a crystal that really has none."], "caution": "Some of these results are doubtful; see the notes after them.", "structure": {"cell": {"a": 3.435, "c": 18.54}, "sites": [["Ag", "3a", 0, 0, 0], ["Yb", "3b", 0, 0, 0.5], ["O", "6c", 0, 0, 0.1111]], "relaxed_in": "r²SCAN", "starting_structure": "a calculated one from the Materials Project", "slab": {"atoms": 32, "thickness_A": 24.7, "surface_cell": {"a": 3.43, "b": 5.95, "gamma": 90.0}}}, "values": {"surface_energy_J_per_m2": 1.19, "ionisation_energy_eV": 4.01, "electron_affinity_eV": 3.38, "ionisation_energy_hse06_eV": 4.82, "electron_affinity_hse06_eV": 1.18, "gap_at_face_eV": 0.63, "tensile_surface_stress_averaged_over_directions_N_per_m": 0.4, "outer_atoms_move_out_from_slab_middle_A": {"Ag": -0.71}, "moment_within_spheres_of_topmost_atoms_μB": {"Yb": 0.9}, "their_moment_within_spheres_in_the_crystal_μB": {"Yb": 0.9}}, "ground_state": {"method": "r²SCAN", "program": "dft", "energy_above_hull_meV_per_atom": 0, "magnetic_order": "antiferromagnetic", "kind_of_order_is_decided_in_this_method": false}, "notes_on_the_results": {"notes": ["Relaxing moves Ag atoms by up to 2.0 Å, so the values are of a face that has rearranged, and may no longer end as it was cut.", "The values leave out spin–orbit coupling, which takes the crystal's gap from 0.63 to 0.44 eV, and can move both band edges.", "The remaining notes are on the crystal's structure and ground state.", "The magnetic order is undecided, since the lowest states are too close to rank with confidence.", "The gap depends on the order: in r²SCAN and on the same k-points, another state, with a net moment of 1.0 μB per formula unit, has a gap that is 0.16 eV narrower."]}, "run_times": {"this_property": ["The learned potential PET-OMat, first guess at the structure, which DFT may not use (8 atoms): 8 s on 4 vCPUs (AMD EPYC).", "The learned potential PET-OMat, screening and relaxations of candidate slabs, 3 runs (at most 96 atoms): from 45 s (1 face) to 4.4 min (12 faces) on 16 vCPUs (AMD EPYC), summing to 7.9 min.", "r²SCAN relaxation in a fixed cell, 9 runs (spin-polarised, cell with vacuum): from 41 s (16 atoms, 28 k-points, 5 steps) to 7.5 min (80 atoms, 8 k-points, 5 steps) on 16 vCPUs, summing to 27 min.", "r²SCAN single point, 14 runs (spin-polarised): from 36 s (16 atoms, 45 k-points, cell with vacuum) to 15 min (64 atoms, 64 k-points, cell with vacuum) on 16 vCPUs, summing to 41 min.", "r²SCAN single point, 2 runs (spin-polarised): 43 s (16 atoms, 15 k-points, cell with vacuum) and 75 s (8 atoms, 324 k-points) on 4 vCPUs (Intel Xeon).", "r²SCAN single point with band energies, 3 runs (spin-polarised, cell with vacuum): from 63 s (32 atoms, 45 k-points, bands at 37 k-points) to 6.4 min (128 atoms, 10 k-points, bands at 17 k-points) on 16 vCPUs, summing to 9.6 min.", "r²SCAN single point with band energies, 2 runs (8 atoms, bands at 1 k-point, spin-polarised): 7 s (64 k-points) and 11 s (169 k-points) on 4 vCPUs (Intel Xeon).", "HSE06 single point with band energies (8 atoms, 64 k-points, bands at 7 k-points, spin-polarised): 2.0 min on 16 vCPUs (AMD EPYC).", "HSE06 single point, with its SCF unconverged, 4 runs (spin-polarised, cell with vacuum): from 3.6 min (16 atoms, 15 k-points) to 51 min (40 atoms, 12 k-points) on 16 vCPUs, summing to 1.7 h.", "HSE06 single point, with its SCF unconverged, 2 runs (80 atoms, 6 k-points, spin-polarised, cell with vacuum): 82 min to 1.8 h each on 32 vCPUs (Intel Xeon).", "HSE06 single point, 2 runs (spin-polarised, cell with vacuum): 29 min (16 atoms, 15 k-points) and 2.6 h (32 atoms, 10 k-points) on 16 vCPUs (Intel Xeon).", "Together these used 201 vCPU-hours.", "These runs were for 4 cuts of its faces together."]}}